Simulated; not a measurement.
{"formula": "Cs3Au2Br7", "space_group": "I4/mmm", "property": "optical response and colour of a metal", "method": {"name": "r²SCAN+rVV10", "program": "dft", "known_error": "In our tests on 21 metals, its reflectance near 633 nm missed the measured one by 4 percentage points in the median, but by 19 to 28 in copper, TiN and AuAl₂, and in an earlier test by 38 in VN."}, "notes": ["The spectrum is that of independent particles, without local fields or spin–orbit coupling. The free electrons' damping isn't calculated, but taken as 0.1 eV. The transitions between bands are smeared by 0.1 eV, and their lifetimes, which would smooth peaks and dips, are left out.", "A reflectance is a flat surface's at normal incidence, and the colour is that of its mirror reflection in daylight. They and ε are means over polarisations. The film is free-standing and has that mean ε, and the sunlight is AM1.5G. The sphere is far smaller than the wavelength, and a value for a range is a mean over photon energy. The dip is the lowest clear local minimum from 390 to 750 nm, and its place is only rough.", "The lowest plasmon is taken as the first energy at which ε₁ rises through zero with an ε₂ under 2, or under 5 if that zero is sharp. The strongest peak of energy loss can lie far higher."], "caution": "The crystal's structure or ground state is in some doubt; see the notes after the results.", "values": {"unscreened_plasma_energy_of_free_electrons_eV": 2.73, "least_unscreened_plasma_energy_over_polarisations_eV": 0.18, "polarisation_of_plasmon_and_onset": "across c", "lowest_plasmon_eV": 1.68, "interband_onset_eV": null, "width_of_clear_window_above_plasmon_eV": 0.76, "reflectance_percent": {"450 nm": 11, "550 nm": 7, "633 nm": 16, "650 nm": 19}, "permittivity_at_633_nm": {"ε1": 0.46, "ε2": 1.1}, "dip_in_reflectance": {"wavelength_nm": 550, "reflectance_percent": 7}, "interband_ε2": {"0.5 eV": 6.3, "0.75 eV": 3.6, "1 eV": 5.3, "1.25 eV": 6.8, "1.5 eV": 4.0, "2 eV": 0.95, "3 eV": 2.0, "5 eV": 1.7}, "colour_CIELAB": {"L*": 37, "a*": 13, "b*": -5, "C*": 14}, "sunlight_absorbed_by_an_opaque_piece_percent": 62, "daylight_through_a_10_nm_film_percent": 88, "width_of_hyperbolic_range_eV": 0.75, "absorption_of_a_small_sphere_in_water_um2_per_um3": {"400 to 700 nm": 14, "700 to 1350 nm": 27}, "mean_interband_ε2_from_800_to_2500_nm": 5.1}, "structure": {"cell": {"a": 5.402, "c": 27.849}, "sites": [["Cs", "2a", 0, 0, 0], ["Cs", "4e", 0, 0, 0.1799], ["Au", "4e", 0, 0, 0.4049], ["Br", "2b", 0, 0, 0.5], ["Br", "4e", 0, 0, 0.3086], ["Br", "8g", 0, 0.5, 0.0918]], "relaxed_in": "r²SCAN+rVV10", "starting_structure": "a guess, made by putting other elements into a known structure and scaling its cell"}, "ground_state": {"method": "r²SCAN+rVV10", "program": "dft", "energy_above_hull_meV_per_atom": 36, "magnetic_order": "none"}, "notes_on_the_results": {"notes": ["The free electrons' plasma energy is 2.73 eV (3.3 across c and 0.2 along c). The plasmon is given for light polarised across c, where the crystal conducts best. With the transitions between bands, the lowest plasmon lies at 1.68 eV, where that polarisation's ε₁ rises through zero and ε₂, with the free electrons' part, is 0.46. By axis, the lowest plasmons are: 1.68 eV across c and 2.14 eV along c.", "Up to 8 eV, the mean ε₂ of the transitions between bands has local peaks of 6.4 at 0.5 eV, 6.8 at 1.2 eV, 2.1 at 2.7 eV and 2.2 at 4.4 eV. For light polarised across c, the ε₂ of the transitions between bands is already over 1 at 0.3 eV, the lowest energy that is looked at, so no onset is given. But it falls under 1 higher up. Counting only energies below 5 eV, it stays there longest from 1.19 eV, and that stretch ends at 2.43 eV. It stays under 1 from the plasmon up to 2.43 eV, which is a clear window of 0.76 eV.", "At 633 nm, by axis, ε is 1.4 + 0.64i across c and −1.5 + 1.9i along c. Depending on the polarisation, it reflects 2% across c and 43% along c, a contrast of 40 points by the unrounded values.", "Between 0.5 and 5 eV, a small sphere of it in water absorbs with its most prominent peak at 1.32 eV, where its cross-section for each volume is 90 μm² per μm³ and ε is −3.4 + 1.1i for the polarisation that absorbs most. The sphere's plasmon needs ε₁ near −3.5 and a small ε₂.", "From 0.3 eV, the lowest energy that is looked at, to 1.05 eV the crystal is hyperbolic: ε₁ is negative for one polarisation and positive for another, and in both larger in size than ε₂. The loss matters least at 0.73 eV, where ε is −19 + 5.6i across c and 17 + 5.0i along c. Its upper end is set by the positive ε₁, and just beyond it ε is 14 + 14i along c.", "The remaining notes are on the crystal's structure and ground state.", "In our runs, under 1% of the halogen-rich crystals that began from a measured structure were metals without moments. So the real crystal may distort, split its valences or take moments, and have a gap, though HSE06 seldom opened one in such a metal's own structure."]}, "run_times": {"this_property": ["r²SCAN+rVV10 single point with independent-particle optics (12 atoms, 144 k-points, 166 bands, k·p interpolation between the k-points): 2.7 min on 4 vCPUs (Intel Xeon)."]}}